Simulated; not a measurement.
{"formula": "RhB", "space_group": "Pnma", "property": "electric field gradients and quadrupole couplings", "method": {"name": "r²SCAN", "program": "dft", "known_error": "In our tests on 74 crystals, 83 quadrupole couplings of various elements lay typically 10% from the measured ones, and within 25% four times in five, though small ones can be far off."}, "notes": ["The gradients are for atoms at rest. Vzz is the tensor's principal value of largest size. A coupling is the size of eQVzz/h, for the isotope's tabulated quadrupole moment Q (Stone, IAEA, INDC(NDS)-0833, 2021)."], "caution": "Some of these results are doubtful; see the notes after them.", "values": {"sites": {"Rh": {"Vzz_1e21_V_per_m2": 2.48, "asymmetry": 0.78}, "B": {"Vzz_1e21_V_per_m2": -0.26, "asymmetry": 0.27, "Vzz_axis": "at 63° to its shortest bond (to B)", "isotope": "11B", "quadrupole_coupling_size_MHz": 0.251, "highest_NQR_line_MHz": 0.127}}}, "structure": {"cell": {"a": 5.623, "b": 3.329, "c": 4.131}, "sites": [["Rh", "4c", 0.1752, 0.25, 0.1258], ["B", "4c", 0.0259, 0.25, 0.6199]], "relaxed_in": "r²SCAN", "starting_structure": "a calculated one from the Alexandria database"}, "ground_state": {"method": "r²SCAN", "program": "dft", "energy_above_hull_meV_per_atom": 71, "magnetic_order": "none"}, "notes_on_the_results": {"notes": ["By Löwdin's projections, B's p orbital along the axis of Vzz holds 0.87 electrons, and the two across it 0.83 each on average. These counts move charge from anions to cations, so they compare only between sites with like neighbours, and to about 0.03 electron. In our tests an imbalance of under 0.2 electron followed the gradient poorly.", "At Rh, a coarser mesh of k-points may change the gradient by up to a quarter, or by 0.04 × 10²¹ V/m² where it is small.", "The remaining notes are on the crystal's structure and ground state.", "The crystal lies 71 meV per atom above another structure of this formula, one from the Materials Project in space group P6_3/mmc."]}, "run_times": {"this_property": ["r²SCAN single point with electric field gradients, 2 runs (8 atoms): 7 s (5,040 k-points) and 12 s (2,288 k-points) on 16 vCPUs.", "r²SCAN single point (8 atoms, 1,176 k-points): 16 s on 4 vCPUs (Intel Xeon).", "Together these used 6.1 vCPU-minutes."]}}